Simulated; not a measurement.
{"formula": "La5Au2Sb", "space_group": "I4/mcm", "property": "Bader charges", "method": {"name": "r²SCAN, with Bader's analysis of the density", "program": "our DFT code", "known_error": "In our tests on over 100 crystals, our DFT code's and VASP's mean charges of an element differed by 0.01 e in the median, and by about 0.3 e at most, in perchlorates, where our DFT code's match a calculation with all the electrons."}, "notes": ["Sites are numbered by element in the order of the structure's list, and are given only where an element's atoms differ by 0.05 e or more.", "A Bader charge is not an oxidation state: in a salt it's usually smaller, and in an alloy it also counts how the atoms share the space.", "Our own script averages the atoms' charges, and gives any maximum of the density on a bond between two like atoms of a non-metal or metalloid to those atoms.", "Electrons between the atoms, as in an electride, count as an atom's unless the density has a maximum there.", "The values leave out spin–orbit coupling."], "caution": "The crystal's structure or ground state is in some doubt; see the notes after the results.", "structure": {"cell": {"a": 8.507, "c": 13.679}, "sites": [["La", "4c", 0, 0, 0], ["La", "16l", 0.1571, 0.6571, 0.1439], ["Au", "8h", 0.3639, 0.8639, 0], ["Sb", "4a", 0, 0, 0.25]], "relaxed_in": "r²SCAN", "starting_structure": "a calculated one, made by putting other elements into a structure from the Materials Project or the Crystallography Open Database and relaxing it with the learned potential PET-OMat"}, "values": {"mean_charges_e": {"La": 1.16, "Au": -1.95, "Sb": -1.88}, "charges_of_unlike_sites_e": {"La1": 1.29, "La2": 1.12}, "mean_basin_volumes_Å3": {"La": 27.1, "Au": 34.4, "Sb": 43.2}}, "ground_state": {"method": "r²SCAN", "program": "our DFT code", "energy_above_hull_meV_per_atom": 36, "magnetic_order": "ferromagnetic"}, "notes_on_the_results": {"notes": ["The remaining notes are on the crystal's structure and ground state.", "DFT often gives a metal weak moments that the real one lacks, so this one's may not be real."]}, "run_times": {"this_property": ["Our DFT code, r²SCAN single point with Bader charges, 2 runs (16 atoms, 200 k-points, spin-polarised): 1.8 to 2.8 min each on 16 vCPUs (Intel Xeon)."]}}